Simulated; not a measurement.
{"formula": "Ni3Sb(PO4)4", "space_group": "Pm", "property": "relaxed structure and formation energy", "method": {"name": "r²SCAN+U (U = 2.4 eV on Ni)", "program": "dft", "known_error": "On oxides and halides with a U in our tests, it missed measured formation enthalpies by 0.03 eV per atom and volumes by 1% on average. Its competing phases and elements may have used one too. Put on one zero, their energies agreed within 0.13 meV per atom in nine of ten, but about one magnetic run in fifty ended in another state."}, "notes": ["A learned potential took the relaxation's first steps, and DFT finished it. No distortion of lower symmetry was looked for, except any that an order of spins or orbitals brings, so the crystal may be unstable against one.", "The values with spin–orbit coupling rest on a further run, with no atom moved and the spins started along c. All the others leave it out.", "The hull is built from a list of measured and predicted phases of these elements, in the same method. Most of those were relaxed by a learned potential and then loosely by DFT, which in a few left the potential's cell as it was.", "The energies of the metals with a U, and of O₂, F₂ and Cl₂, each have a shift that is fitted to measured formation enthalpies.", "A label such as Ni1 counts that element's sites, in the structure's order.", "The formation energy is relative to Ni's fitted energy, rhombohedral Sb, black P (measured enthalpies usually start from red P or else from white P, which lies higher) and O₂'s fitted energy.", "r²SCAN+U can choose the wrong magnetic order, or give one to a crystal that really has none."], "caution": "Some of these results are doubtful; see the notes after them.", "structure": {"cell": {"a": 4.767, "b": 5.727, "c": 9.745, "beta": 89.77}, "sites": [["Ni", "1a", 0, 0, 0], ["Ni", "1a", 0.3675, 0, 0.5079], ["Ni", "1b", 0.5054, 0.5, 0.9661], ["Sb", "1b", 0.8776, 0.5, 0.4506], ["P", "1a", 0.56, 0, 0.8245], ["P", "1a", 0.834, 0, 0.3103], ["P", "1b", 0.0584, 0.5, 0.1368], ["P", "1b", 0.3034, 0.5, 0.6464], ["O", "1a", 0.1396, 0, 0.3421], ["O", "1a", 0.2417, 0, 0.8429], ["O", "1a", 0.6057, 0, 0.6691], ["O", "1a", 0.7547, 0, 0.1634], ["O", "1b", 0.1372, 0.5, 0.2979], ["O", "1b", 0.2641, 0.5, 0.7954], ["O", "1b", 0.6167, 0.5, 0.6054], ["O", "1b", 0.7453, 0.5, 0.133], ["O", "2c", 0.1455, 0.2966, 0.5658], ["O", "2c", 0.2085, 0.29, 0.0701], ["O", "2c", 0.6792, 0.211, 0.3915], ["O", "2c", 0.7092, 0.21, 0.8948]], "relaxed_in": "r²SCAN+U (U = 2.4 eV on Ni)", "before_relaxation": {"source": "a calculated one from the Alexandria database", "space_group": "Pm", "cell": {"a": 4.843, "b": 5.838, "c": 9.918, "beta": 90.02}, "sites": [["Ni", "1a", 0, 0, 0], ["Ni", "1a", 0.3768, 0, 0.5058], ["Ni", "1b", 0.506, 0.5, 0.9621], ["Sb", "1b", 0.8877, 0.5, 0.447], ["P", "1a", 0.5597, 0, 0.8229], ["P", "1a", 0.845, 0, 0.3112], ["P", "1b", 0.0578, 0.5, 0.1321], ["P", "1b", 0.3168, 0.5, 0.6405], ["O", "1a", 0.1485, 0, 0.3426], ["O", "1a", 0.2449, 0, 0.8423], ["O", "1a", 0.6052, 0, 0.6691], ["O", "1a", 0.763, 0, 0.1663], ["O", "1b", 0.1381, 0.5, 0.2922], ["O", "1b", 0.2768, 0.5, 0.788], ["O", "1b", 0.6295, 0.5, 0.6026], ["O", "1b", 0.7469, 0.5, 0.1271], ["O", "2c", 0.1597, 0.2985, 0.5607], ["O", "2c", 0.2071, 0.2924, 0.0671], ["O", "2c", 0.69, 0.2085, 0.3921], ["O", "2c", 0.7068, 0.2081, 0.8923]]}}, "values": {"formation_energy_eV_per_atom": -1.938, "energy_above_hull_meV_per_atom": 101, "band_gap_eV": 0.0, "states_at_fermi_level_per_eV_per_atom": 0.07, "unenhanced_sommerfeld_coefficient_mJ_per_K2_per_mol_of_atoms": 0.18, "density_g_per_cm3": 4.23, "volume_Å3_per_atom": 11.09, "magnetic_order": "ferromagnetic", "kind_of_order_is_decided_in_this_method": false, "net_moment_μB_per_formula_unit": 5.0, "formation_energy_with_spin_orbit_eV_per_atom": -1.936, "band_gap_with_spin_orbit_eV": 0.0, "states_at_fermi_level_with_spin_orbit_per_eV_per_atom": 0.07, "dimensions_of_bonding": 3, "is_polar": true, "nearest_neighbours_Å": {"P–O": 1.46, "Ni–O": 1.91, "Sb–O": 1.93}, "neighbours": {"Ni1 and Ni3": "6 O at 1.91 to 2.11 Å [NiO₆ octahedron, uneven bonds, angles 69 to 109°]", "Ni2": "6 O at 1.94 to 2.22 Å [NiO₆ octahedron, uneven bonds, angles 66 to 110°]", "Sb": "6 O at 1.93 to 2.06 Å [SbO₆ octahedron, angles 69 to 112°]", "P1, P2, P3 and P4": "4 O at 1.46 to 1.62 Å", "O1, O2, O3, O4, O6 and O8": "1 P at 1.46 to 1.53 Å and 1 Ni at 1.91 to 2.03 Å (P–O–Ni 127 to 138°)", "O5 and O7": "1 P at 1.54 to 1.62 Å and 1 Sb at 1.93 to 1.95 Å (P–O–Sb 127 to 144°)", "O9 and O11": "1 P at 1.60 to 1.62 Å, 1 Sb at 1.99 to 2.06 Å and 1 Ni at 2.08 to 2.22 Å", "O10 and O12": "1 P at 1.54 to 1.56 Å and 2 Ni at 2.04 to 2.11 Å"}, "shortest_distances_of_other_pairs_Å": {"Ni–Ni": 3.73, "Ni–Sb": 3.74}, "lowest_mixture_of_other_formulas": [{"formula": "Ni2P2O7", "space_group": "P2_1/c", "share_of_atoms": 0.688, "formation_energy_eV_per_atom": -2.1, "structure_is_from": "the Materials Project"}, {"formula": "SbO(PO4)", "space_group": "C2/c", "share_of_atoms": 0.292, "formation_energy_eV_per_atom": -2.045, "structure_is_from": "the Materials Project"}, {"formula": "O2", "share_of_atoms": 0.021}], "energy_above_that_mixture_meV_per_atom": 101}, "notes_on_the_results": {"notes": ["The states at the Fermi level are averaged over about 0.1 eV. Its bands overlap so little that this average may be what gives it most of them, so they and the Sommerfeld coefficient are only rough.", "Through their 6 O, Ni1 and Ni3 each share an edge with 1 P, and corners with 4 Ni (Ni–O–Ni 128 to 129°) and 4 P. Through its 6 O, Ni2 shares an edge with 1 P, and corners with 4 Sb and 4 P. Through its 6 O, Sb shares an edge with 1 P, and corners with 4 Ni and 4 P. Through its 4 O, each P shares edges with 0 to 1 Ni and 0 to 1 Sb, and corners with 2 to 4 Ni and 0 to 2 Sb.", "No other structure of this formula was found to lie lower.", "The magnetic order is undecided, since the lowest states are too close to rank with confidence.", "Occupations of the d shells' natural orbitals, out of 1 for each spin, with U = 2.4 eV on Ni: Ni1, majority 1.00 × 3, 0.96, 0.88 and minority 1.00 × 3, 0.17, 0.14; Ni2, majority 1.00 × 4, 0.99 and minority 1.00 × 3, 0.15, 0.08; Ni3, majority 1.00 × 3, 0.99, 0.94 and minority 1.00 × 3, 0.13 × 2.", "The electrons with a U may settle in several states, and this is the lowest that a search found in this cell.", "Any gap is under 0.05 eV, as the valence and conduction bands touch or nearly do.", "With spin–orbit coupling it has no gap, as the valence and conduction bands, of both spins together, touch. Without it there is none, as they touch.", "The crystal comes out as a metal with its U, which suits insulators: a U favours moments, and an order of charges or orbitals that would open a gap can be missed."]}, "run_times": {"relaxation_and_ground_state": ["The learned potential PET-OMat, first guess at the structure, which DFT may not use (24 atoms): 10 s on 4 vCPUs (Intel Xeon).", "r²SCAN+U single point, 4 runs (24 atoms, spin-polarised): from 14 s (24 k-points, light settings) to 29 s (36 k-points) on 4 vCPUs (AMD EPYC), summing to 87 s.", "r²SCAN+U single point, 38 runs: from 14 s (24 atoms, 96 k-points, light settings) to 3.5 min (48 atoms, 96 k-points, spin-polarised) on 16 vCPUs (AMD EPYC), summing to 35 min.", "r²SCAN+U search for the lowest filling of the orbitals, 2 runs (24 atoms, 12 k-points, spin-polarised, light settings): 18 to 96 s each on 4 vCPUs (AMD EPYC).", "r²SCAN+U relaxation, 6 runs (spin-polarised): from 90 s (24 atoms, 144 k-points, 8 steps) to 4.1 min (48 atoms, 84 k-points, 9 steps) on 16 vCPUs (AMD EPYC), summing to 14 min.", "r²SCAN+U single point with band energies, 3 runs (24 atoms, 336 k-points, spin-polarised): from 88 s (bands at 34 k-points) to 2.0 min (bands at 260 k-points) on 16 vCPUs (AMD EPYC), summing to 5.0 min.", "r²SCAN+U single point with density of states (24 atoms, 72 k-points, 576-point k-mesh for the density of states, spin-polarised): 1.9 min on 16 vCPUs (AMD EPYC).", "r²SCAN+U+SOC single point with density of states (24 atoms, 72 k-points, 576-point k-mesh for the density of states): 14 min on 16 vCPUs (AMD EPYC).", "r²SCAN+U+SOC single point with band energies (24 atoms, 72 k-points, bands at 19 k-points): 5.6 min on 16 vCPUs (AMD EPYC).", "Together these used 20 vCPU-hours."]}}